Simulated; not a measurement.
{"formula": "Ba5PdAu", "space_group": "C2/c", "property": "Bader charges", "method": {"name": "r²SCAN, with Bader's analysis of the density", "program": "our DFT code", "known_error": "In our tests on over 100 crystals, our DFT code's and VASP's mean charges of an element differed by 0.01 e in the median, and by about 0.3 e at most, in perchlorates, where our DFT code's match a calculation with all the electrons."}, "notes": ["Sites are numbered by element in the order of the structure's list, and are given only where an element's atoms differ by 0.05 e or more.", "A Bader charge is not an oxidation state: in a salt it's usually smaller, and in an alloy it also counts how the atoms share the space.", "Our own script averages the atoms' charges, and gives any maximum of the density on a bond between two like atoms of a non-metal or metalloid to those atoms.", "Electrons between the atoms, as in an electride, count as an atom's unless the density has a maximum there.", "The values leave out spin–orbit coupling."], "caution": "The crystal's structure or ground state is in some doubt; see the notes after the results.", "structure": {"cell": {"a": 12.245, "b": 10.265, "c": 12.046, "beta": 110.53}, "sites": [["Ba", "4e", 0, 0.739, 0.25], ["Ba", "8f", 0.1043, 0.315, 0.149], ["Ba", "8f", 0.188, 0.0388, 0.5084], ["Pd", "4c", 0.25, 0.25, 0], ["Au", "4e", 0, 0.0591, 0.25]], "relaxed_in": "r²SCAN", "starting_structure": "a calculated one from the Alexandria database"}, "values": {"mean_charges_e": {"Ba": 0.72, "Pd": -1.79, "Au": -1.82}, "charges_of_unlike_sites_e": {"Ba1": 0.88, "Ba2": 0.63, "Ba3": 0.73}, "mean_basin_volumes_Å3": {"Ba": 50.0, "Pd": 47.1, "Au": 57.3}}, "ground_state": {"method": "r²SCAN", "program": "our DFT code", "energy_above_hull_meV_per_atom": 81, "magnetic_order": "ferromagnetic", "kind_of_order_is_decided_in_this_method": false}, "notes_on_the_results": {"notes": ["The remaining notes are on the crystal's structure and ground state.", "The magnetic order is undecided, since a rougher run with opposed spins, which are slight within the atomic spheres, ended near or below parallel spins and wasn't followed up. DFT often gives a metal weak moments that the real one lacks, so this one's may not be real."]}, "run_times": {"this_property": ["Our DFT code, r²SCAN single point with Bader charges (14 atoms, 128 k-points, spin-polarised): 3.9 min on 16 vCPUs (Intel Xeon)."]}}